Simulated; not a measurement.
{"material": "Cu(111) on Pt-ended PtCoO₂(0001) (delafossite structure)", "family": "metal films on ceramics with which they would react", "design": {"metal": "Cu(111)", "substrate": "PtCoO2(0001):Pt"}, "interface": "Cu(111) on Pt-ended PtCoO₂(0001) (delafossite structure)", "metal_structure": "fcc", "model": "A clean film on a clean face, at 0 K. It is strained to a common cell with at least six of its atoms to a layer, and never to a smaller one or a multiple of that, even where the two lattices match, so it usually meets the face at many different sites. The work of adhesion is the work to part them, or twice the metal's surface energy if that is less. The contact angle follows from it by the Young–Dupré equation.", "method": "r²SCAN+rVV10 with PAW at 450 eV, in the DFT code. The learned potential PET-MAD searched for the face's reconstruction and the film's placing, and DFT relaxed the lowest that it found, with the ceramic's lower half held and the film's outer layers rigid. There is no dipole correction. Each material's crystal and surface energy, and an insulator's band edges, were calculated once beforehand, and aren't among this design's timed runs.", "check_against_measurements": {"summary": "This method failed its check. On 45 pairs that would react, changes in the work of adhesion were 1.3 J/m² from those of liquid drops, mostly read at second hand, where 0.45 was allowed and predicting none gives 0.94. Under half of the large changes had the right sign. The drops' works were divided by 0.78, for temperature. A real drop lies on the products of its reaction, while this film lies on the unreacted crystal. The angle was not scored, and the height and any barrier are unchecked.", "properties": {}}, "warnings": ["This face's ending names its highest atoms, or an ionic crystal's highest cation, which needn't make up its whole outer plane."], "caution": "Some of these results are doubtful; see the notes after them.", "work_of_adhesion_J_per_m2": 3.71, "work_to_part_J_per_m2": 5.0, "work_to_part_before_sides_relax_J_per_m2": 5.14, "work_to_part_by_PET_MAD_J_per_m2": 4.16, "given_back_as_sides_relax_J_per_m2": {"film": 0.08, "ceramic": 0.06}, "contact_angle_degrees": 0, "metal_surface_energy_J_per_m2": 1.85, "ceramic_surface_energy_mean_of_both_faces_J_per_m2": 2.87, "first_layer_above_highest_ceramic_atom_angstrom": 2.19, "first_layer_to_nearest_ceramic_atom": {"Cu–Pt": {"least_angstrom": 2.39, "mean_angstrom": 2.5, "film_atoms": 9, "film_atoms_near_the_least": 9, "near_means_within_angstrom": 0.35}, "Cu–O": {"least_angstrom": 4.45, "mean_angstrom": 4.48, "film_atoms": 9, "film_atoms_near_the_least": 9, "near_means_within_angstrom": 0.35}, "Cu–Co": {"least_angstrom": 5.21, "mean_angstrom": 5.39, "film_atoms": 9, "film_atoms_near_the_least": 8, "near_means_within_angstrom": 0.35}}, "in_the_top_angstrom_of_a_cell_of_the_bare_face": "1 Pt", "area_angstrom2": 47.9, "film_principal_strains": [-0.0153, -0.0153], "angle_as_laid_between_film_shortest_in_plane_bond_and_face_shortest_repeat_degrees": 19.1, "k_mesh": [4, 4, 1], "crystals": ["PtCoO₂ is indexed in R-3m, with a = 2.811 Å, c = 17.763 Å, as DFT relaxed it. It started from the Materials Project's entry mp-19210, which PET-MAD relaxed first."], "structure_relaxed_by_PET_MAD": {"cell_angstrom": [[-7.028, 2.435, 0.0], [-5.623, -4.869, 0.0], [0.0, 0.0, 29.401]], "elements": ["Pt", "Pt", "Pt", "Pt", "Pt", "Pt", "Pt", "O", "O", "O", "O", "O", "O", "O", "Co", "Co", "Co", "Co", "Co", "Co", "Co", "O", "O", "O", "O", "O", "O", "O", "Pt", "Pt", "Pt", "Pt", "Pt", "Pt", "Pt", "O", "O", "O", "O", "O", "O", "O", "Co", "Co", "Co", "Co", "Co", "Co", "Co", "O", "O", "O", "O", "O", "O", "O", "Cu", "Cu", "Cu", "Cu", "Cu", "Cu", "Cu", "Cu", "Cu", "Cu", "Cu", "Cu", "Cu", "Cu", "Cu", "Cu", "Cu", "Cu", "Cu", "Cu", "Cu", "Cu", "Cu", "Cu", "Cu", "Cu", "Cu", "Cu", "Cu", "Cu", "Cu", "Cu", "Cu", "Cu", "Cu", "Cu"], "positions_angstrom": [[-8.44, -3.249, 15.43], [-7.102, -0.784, 15.43], [-5.636, -3.17, 15.429], [-4.149, -0.843, 15.428], [-9.899, -0.86, 15.427], [-1.344, -0.763, 15.43], [-5.612, 1.547, 15.427], [-8.433, -3.244, 13.298], [-7.033, -0.808, 13.309], [-5.624, -3.237, 13.306], [-4.21, -0.81, 13.306], [-9.843, -0.814, 13.306], [-1.4, -0.804, 13.308], [-5.619, 1.621, 13.308], [-9.84, -2.434, 12.351], [-8.435, 0.003, 12.355], [-7.03, -2.431, 12.351], [-5.622, 0.001, 12.354], [-4.217, -2.432, 12.35], [-2.809, 0.003, 12.351], [-7.027, 2.438, 12.354], [-4.216, 0.812, 11.383], [-8.435, -1.619, 11.383], [-7.025, -4.054, 11.383], [-5.621, -1.619, 11.383], [-11.246, -1.621, 11.383], [-2.809, -1.621, 11.383], [-7.027, 0.814, 11.386], [-4.217, 0.812, 9.377], [-8.434, -1.623, 9.377], [-7.028, -4.058, 9.377], [-5.623, -1.623, 9.377], [-11.245, -1.623, 9.377], [-2.811, -1.623, 9.377], [-7.028, 0.812, 9.377], [-4.214, 0.808, 7.394], [-8.431, -1.626, 7.394], [-7.025, -4.061, 7.394], [-5.619, -1.626, 7.394], [-11.242, -1.626, 7.394], [-2.808, -1.626, 7.394], [-7.025, 0.808, 7.394], [-8.43, -3.25, 6.388], [-7.024, -0.816, 6.388], [-5.619, -3.25, 6.388], [-4.213, -0.816, 6.388], [-9.836, -0.816, 6.388], [-1.402, -0.816, 6.388], [-5.619, 1.619, 6.388], [-9.836, -2.439, 5.5], [-8.43, -0.004, 5.5], [-7.024, -2.439, 5.5], [-5.619, -0.004, 5.5], [-4.213, -2.439, 5.5], [-2.807, -0.004, 5.5], [-7.024, 2.431, 5.5], [-6.485, -1.689, 17.667], [-4.684, 0.081, 17.677], [-8.395, -3.245, 17.863], [-4.187, -2.433, 17.553], [-2.39, -0.812, 17.683], [-6.106, -4.127, 17.678], [-8.787, -0.82, 17.663], [-6.998, 0.812, 17.548], [-10.702, -2.366, 17.665], [-7.917, -1.876, 19.804], [-6.072, -0.271, 19.73], [-9.825, -3.51, 19.805], [-5.578, -2.724, 19.736], [-3.739, -1.081, 19.741], [-7.455, -4.348, 19.809], [-10.262, -1.061, 19.733], [-8.393, 0.554, 19.729], [-12.138, -2.717, 19.73], [-9.338, -2.162, 21.845], [-7.463, -0.539, 21.845], [-5.589, 1.084, 21.845], [-6.995, -2.974, 21.845], [-5.12, -1.35, 21.845], [-3.246, 0.273, 21.845], [-4.652, -3.785, 21.845], [-2.778, -2.162, 21.845], [-0.904, -0.539, 21.845], [-6.526, -1.621, 23.901], [-4.652, 0.002, 23.901], [-8.4, -3.244, 23.901], [-4.183, -2.433, 23.901], [-2.309, -0.81, 23.901], [-6.058, -4.056, 23.901], [-8.869, -0.81, 23.901], [-6.995, 0.814, 23.901], [-10.743, -2.433, 23.901]]}, "structure_relaxed_by_DFT": {"cell_angstrom": [[-7.028, 2.435, 0.0], [-5.623, -4.869, 0.0], [0.0, 0.0, 29.401]], "elements": ["Pt", "Pt", "Pt", "Pt", "Pt", "Pt", "Pt", "O", "O", "O", "O", "O", "O", "O", "Co", "Co", "Co", "Co", "Co", "Co", "Co", "O", "O", "O", "O", "O", "O", "O", "Pt", "Pt", "Pt", "Pt", "Pt", "Pt", "Pt", "O", "O", "O", "O", "O", "O", "O", "Co", "Co", "Co", "Co", "Co", "Co", "Co", "O", "O", "O", "O", "O", "O", "O", "Cu", "Cu", "Cu", "Cu", "Cu", "Cu", "Cu", "Cu", "Cu", "Cu", "Cu", "Cu", "Cu", "Cu", "Cu", "Cu", "Cu", "Cu", "Cu", "Cu", "Cu", "Cu", "Cu", "Cu", "Cu", "Cu", "Cu", "Cu", "Cu", "Cu", "Cu", "Cu", "Cu", "Cu", "Cu", "Cu"], "positions_angstrom": [[-8.442, -3.24, 15.449], [-7.1, -0.773, 15.435], [-5.63, -3.158, 15.432], [-4.144, -0.839, 15.434], [-9.9, -0.846, 15.433], [-1.336, -0.758, 15.436], [-5.616, 1.554, 15.433], [-8.435, -3.244, 13.299], [-7.033, -0.808, 13.31], [-5.627, -3.238, 13.31], [-4.211, -0.809, 13.31], [-9.843, -0.814, 13.309], [-1.402, -0.806, 13.31], [-5.622, 1.621, 13.311], [-9.84, -2.434, 12.35], [-8.435, 0.002, 12.353], [-7.031, -2.432, 12.35], [-5.623, 0.002, 12.353], [-4.218, -2.432, 12.35], [-2.81, 0.004, 12.35], [-7.028, 2.438, 12.353], [-4.218, 0.812, 11.378], [-8.436, -1.62, 11.378], [-7.027, -4.055, 11.378], [-5.623, -1.62, 11.379], [-11.248, -1.621, 11.379], [-2.811, -1.622, 11.379], [-7.029, 0.814, 11.38], [-4.217, 0.812, 9.377], [-8.434, -1.623, 9.377], [-7.028, -4.058, 9.377], [-5.623, -1.623, 9.377], [-11.245, -1.623, 9.377], [-2.811, -1.623, 9.377], [-7.028, 0.812, 9.377], [-4.214, 0.808, 7.394], [-8.431, -1.626, 7.394], [-7.025, -4.061, 7.394], [-5.619, -1.626, 7.394], [-11.242, -1.626, 7.394], [-2.808, -1.626, 7.394], [-7.025, 0.808, 7.394], [-8.43, -3.25, 6.388], [-7.024, -0.816, 6.388], [-5.619, -3.25, 6.388], [-4.213, -0.816, 6.388], [-9.836, -0.816, 6.388], [-1.402, -0.816, 6.388], [-5.619, 1.619, 6.388], [-9.836, -2.439, 5.5], [-8.43, -0.004, 5.5], [-7.024, -2.439, 5.5], [-5.619, -0.004, 5.5], [-4.213, -2.439, 5.5], [-2.807, -0.004, 5.5], [-7.024, 2.431, 5.5], [-6.481, -1.699, 17.636], [-4.705, 0.095, 17.644], [-8.401, -3.244, 17.839], [-4.198, -2.436, 17.557], [-2.42, -0.816, 17.645], [-6.121, -4.143, 17.639], [-8.782, -0.818, 17.638], [-7.008, 0.812, 17.546], [-10.705, -2.351, 17.639], [-7.921, -1.875, 19.769], [-6.076, -0.275, 19.704], [-9.827, -3.509, 19.771], [-5.585, -2.729, 19.703], [-3.744, -1.078, 19.708], [-7.461, -4.347, 19.77], [-10.263, -1.059, 19.704], [-8.4, 0.559, 19.703], [-12.139, -2.716, 19.701], [-9.334, -2.163, 21.795], [-7.46, -0.539, 21.795], [-5.585, 1.084, 21.795], [-6.991, -2.974, 21.795], [-5.117, -1.351, 21.795], [-3.242, 0.272, 21.795], [-4.648, -3.786, 21.795], [-2.774, -2.163, 21.795], [-0.9, -0.539, 21.795], [-6.522, -1.622, 23.851], [-4.648, 0.002, 23.851], [-8.397, -3.245, 23.851], [-4.18, -2.433, 23.851], [-2.305, -0.81, 23.851], [-6.054, -4.056, 23.851], [-8.865, -0.81, 23.851], [-6.991, 0.813, 23.851], [-10.739, -2.433, 23.851]]}, "work_of_adhesion_is_capped": "The calculated work to part is larger than the metal's own work of cohesion, so the work of adhesion is the latter. The work to part is the interface's, and a margin of under about 0.1 J/m² doesn't settle which would break first.", "notes_on_the_results": {"known_limit": "There is no Hubbard U, and no spin unless the metal is a magnet, so the oxide's metal ions at the cut face may be poorly described. ", "warnings": ["By PET-MAD's energies of known phases, these two would react, by 0.10 eV an atom. This is their contact before any new phase has grown."]}, "run_times": ["search of a film's placings with PET-MAD (92 atoms): 32 s on 16 vCPUs (AMD EPYC).", "r²SCAN+rVV10 relaxation of a slab, 5 runs (36 to 92 atoms): 37 to 681 s each on 16 vCPUs (Intel Xeon)."]}